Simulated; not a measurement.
{"formula": "Ca4NiZn3", "space_group": "Pmm2", "property": "Bader charges", "method": {"name": "r²SCAN, with Bader's analysis of the density", "program": "our DFT code", "known_error": "In our tests on over 100 crystals, our DFT code's and VASP's mean charges of an element differed by 0.01 e in the median, and by about 0.3 e at most, in perchlorates, where our DFT code's match a calculation with all the electrons."}, "notes": ["Sites are numbered by element in the order of the structure's list, and are given only where an element's atoms differ by 0.05 e or more.", "A Bader charge is not an oxidation state: in a salt it's usually smaller, and in an alloy it also counts how the atoms share the space.", "Our own script averages the atoms' charges, and gives any maximum of the density on a bond between two like atoms of a non-metal or metalloid to those atoms.", "Electrons between the atoms, as in an electride, count as an atom's unless the density has a maximum there."], "structure": {"cell": {"a": 4.256, "b": 4.258, "c": 11.036}, "sites": [["Ca", "1a", 0, 0, 0], ["Ca", "1b", 0, 0.5, 0.3034], ["Ca", "1c", 0.5, 0, 0.5235], ["Ca", "1d", 0.5, 0.5, 0.7964], ["Ni", "1a", 0, 0, 0.7067], ["Zn", "1b", 0, 0.5, 0.604], ["Zn", "1c", 0.5, 0, 0.2187], ["Zn", "1d", 0.5, 0.5, 0.0915]], "relaxed_in": "r²SCAN", "starting_structure": "a calculated one from the Alexandria database"}, "values": {"mean_charges_e": {"Ca": 1.29, "Ni": -1.47, "Zn": -1.24}, "charges_of_unlike_sites_e": {"Zn1": -1.12, "Zn2": -1.29, "Zn3": -1.3}, "mean_basin_volumes_Å3": {"Ca": 16.7, "Ni": 32.0, "Zn": 33.7}}, "ground_state": {"method": "r²SCAN", "program": "our DFT code", "energy_above_hull_meV_per_atom": 17, "magnetic_order": "none"}, "run_times": {"this_property": ["Our DFT code, r²SCAN single point with Bader charges (8 atoms, 432 k-points): 49 s on 4 vCPUs (AMD EPYC)."]}}